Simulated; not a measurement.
{"formula": "RbBeSnBr5", "space_group": "C2/c", "property": "relaxed structure and formation energy", "method": {"name": "r²SCAN+rVV10", "program": "dft"}, "notes": ["A learned potential took the relaxation's first steps, and DFT finished it. No distortion of lower symmetry was looked for, except any that an order of spins or orbitals brings, so the crystal may be unstable against one.", "The values with spin–orbit coupling rest on a further run, with no atom moved. All the others leave it out.", "The hull is built from a list of measured and predicted phases of these elements, in the same method. Most of those were relaxed by a learned potential and then loosely by DFT, which in a few left the potential's cell as it was.", "A label such as Br1 counts that element's sites, in the structure's order.", "The formation energy is relative to bcc Rb, hcp Be, grey Sn and solid Br₂.", "Our list of phases has no other structure of this formula, so none was compared.", "The gap of a halide in r²SCAN+rVV10 is typically 25 to 35% too narrow, by our tests."], "structure": {"cell": {"a": 9.352, "b": 12.548, "c": 10.054, "beta": 115.6}, "sites": [["Rb", "4e", 0, 0.3626, 0.25], ["Be", "4e", 0, 0.6893, 0.25], ["Sn", "4a", 0, 0, 0], ["Br", "4e", 0, 0.1026, 0.25], ["Br", "8f", 0.1197, 0.2147, 0.6458], ["Br", "8f", 0.1701, 0.4113, 0.9311]], "relaxed_in": "r²SCAN+rVV10", "before_relaxation": {"source": "a calculated one from the Alexandria database", "space_group": "C2/c", "cell": {"a": 9.624, "b": 12.625, "c": 10.518, "beta": 115.58}, "sites": [["Rb", "4e", 0, 0.3559, 0.25], ["Be", "4e", 0, 0.6884, 0.25], ["Sn", "4a", 0, 0, 0], ["Br", "4e", 0, 0.0923, 0.25], ["Br", "8f", 0.1131, 0.2153, 0.6454], ["Br", "8f", 0.1697, 0.4137, 0.9186]]}}, "values": {"formation_energy_eV_per_atom": -1.206, "energy_above_hull_meV_per_atom": 68, "cohesive_energy_eV_per_atom": 3.15, "band_gap_eV": 2.58, "gap_is_direct": false, "least_direct_gap_eV": 2.84, "density_g_per_cm3": 3.83, "volume_Å3_per_atom": 33.25, "magnetic_order": "none", "formation_energy_with_spin_orbit_eV_per_atom": -1.199, "band_gap_with_spin_orbit_eV": 2.51, "least_direct_gap_with_spin_orbit_eV": 2.77, "dimensions_of_bonding": 3, "is_polar": false, "nearest_neighbours_Å": {"Be–Br": 2.2, "Sn–Br": 2.82, "Rb–Br": 3.26}, "neighbours": {"Rb": "9 Br (5 at 3.26 to 3.39 and 4 at 4.08 to 4.19 Å) and 1 Be at 4.10 Å", "Be": "4 Br (2 at 2.20 and 2 at 2.22 Å) [BeBr₄ tetrahedron, angles 105 to 113°]", "Sn": "6 Br (2 at 2.82, 2 at 3.04 and 2 at 3.06 Å) [SnBr₆ octahedron, angles 83 to 97°]", "Br1": "2 Sn at 2.82 Å (126° apart) and 1 Rb at 3.26 Å", "Br2": "1 Be at 2.20 Å, 1 Sn at 3.04 Å and 2 Rb at 3.39 and 4.08 Å", "Br3": "1 Be at 2.22 Å, 1 Sn at 3.06 Å and 2 Rb at 3.37 and 4.19 Å"}, "lowest_mixture_of_other_formulas": [{"formula": "RbSn2Br5", "space_group": "I4/mcm", "share_of_atoms": 0.5, "formation_energy_eV_per_atom": -1.161, "structure_is_from": "the Materials Project"}, {"formula": "RbBeBr3", "space_group": "C2/m", "share_of_atoms": 0.312, "formation_energy_eV_per_atom": -1.536, "structure_is_from": "OQMD"}, {"formula": "BeBr2", "space_group": "Ibam", "share_of_atoms": 0.188, "formation_energy_eV_per_atom": -1.137, "structure_is_from": "the Materials Project"}], "energy_above_that_mixture_meV_per_atom": 68}, "notes_on_the_results": {"notes": ["Through its 4 Br, Be shares corners with 4 Sn. Through its 6 Br, Sn shares corners with 4 Be and 2 Sn (Sn–Br–Sn 126°). That count leaves out Rb.", "No moments survive from a start with parallel spins.", "The band gap is indirect, from the zone-boundary point k = (0, 1, 0) to Γ. The least direct gap lies at the zone-boundary point k = (0.5, 0.5, 0). Here k is in the reciprocal axes of the conventional cell."], "on_the_method": {"known_error": "On compounds with a large volume per atom in our tests, it missed measured formation enthalpies by 0.06 eV per atom and volumes by 1.7% on average. Its competing phases and elements may have used any of our builds. Put on one zero, their energies agreed within 0.13 meV per atom in nine of ten, but about one magnetic run in fifty ended in another state."}}, "run_times": {"relaxation_and_ground_state": ["The learned potential PET-MAD, first guess at the structure, which DFT may not use (16 atoms): 14 s on 4 vCPUs (AMD EPYC).", "r²SCAN+rVV10 single point, 2 runs (16 atoms): 13 s (3×3×3 k-mesh, spin-polarised) and 17 s (84 k-points) on 16 vCPUs (Intel Xeon).", "r²SCAN+rVV10 single point (16 atoms, 16 k-points): 17 s on 4 vCPUs (Intel Xeon).", "r²SCAN+rVV10 relaxation (16 atoms, 3×3×3 k-mesh, 6 steps): 22 s on 16 vCPUs (Intel Xeon).", "r²SCAN+rVV10 single point with band energies, 2 runs (16 atoms, 3×3×3 k-mesh): 6 s (bands at 35 k-points) and 15 s (bands at 56 k-points) on 16 vCPUs.", "r²SCAN+rVV10+SOC single point with band energies (16 atoms, 16 k-points, bands at 10 k-points): 20 s on 16 vCPUs (Intel Xeon).", "Together these used 27 vCPU-minutes."]}}